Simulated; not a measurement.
{"formula": "Na2SmSbS4", "space_group": "P2/m", "property": "band gap", "method": {"name": "HSE06, without phonons or spin–orbit coupling, but for the values that name the coupling", "program": "our DFT code", "known_error": "In our tests on six semiconductors with 4f electrons in the core, HSE06's gap was narrower than the measured one, mostly an edge of absorption, by 0.35 eV on average and by up to 0.6."}, "notes": ["Real 4f levels can lie within the gap, and absorb light below it.", "Coordinates of k are in the reciprocal axes of the conventional cell.", "The remaining notes are on the crystal's structure and ground state.", "Sm is calculated as trivalent, with its 4f electrons held in the core, so their moment and levels are left out. Its PAW file is pslibrary's, regenerated with an added f projector that was set by agreement with VASP.", "Sm's empty 4f level may really lie below the conduction band, and narrow the gap.", "The ground state's values with spin–orbit coupling are our DFT code's without it, plus the changes that VASP finds in r²SCAN, since our DFT code can't add it with our PAW files that hold 4f electrons in the core."], "structure": {"cell": {"a": 6.988, "b": 4.015, "c": 7.027, "beta": 109.22}, "sites": [["Na", "1a", 0, 0, 0], ["Na", "1e", 0.5, 0.5, 0], ["Sm", "1f", 0, 0.5, 0.5], ["Sb", "1g", 0.5, 0, 0.5], ["S", "2m", 0.2481, 0, 0.7318], ["S", "2n", 0.2586, 0.5, 0.268]], "relaxed_in": "r²SCAN", "starting_structure": "a calculated one from the Alexandria database"}, "values": {"band_gap_eV": 2.0, "gap_type": "indirect", "valence_top_at": "zone-boundary point k = (0, 0.5, 0)", "conduction_bottom_at": "zone-boundary point k = (0.5, 0, 0)", "least_direct_gap_eV": 2.28, "least_direct_gap_at": "zone-boundary point k = (0.5, 0, 0)", "band_gap_with_spin_orbit_eV": 1.95, "least_direct_gap_with_spin_orbit_eV": 2.23}, "ground_state": {"method": "r²SCAN", "program": "our DFT code", "energy_above_hull_meV_per_atom": 30, "band_gap_eV": 1.69, "band_gap_with_spin_orbit_eV": 1.64, "magnetic_order_without_4f_moments": "none"}, "notes_on_the_results": {"notes": ["The gap with spin–orbit coupling is HSE06's, less the 0.05 eV that the coupling takes from the gap in VASP's r²SCAN on this structure. That is only an estimate. The least direct gap with it is estimated in the same way. The coupling can't be added in our DFT code, since our PAW files with 4f electrons in the core are only scalar-relativistic."]}, "run_times": {"this_property": ["Our DFT code, HSE06 single point with band energies (8 atoms, 54 k-points, bands at 6 k-points): 60 s on 16 vCPUs (Intel Xeon)."]}}